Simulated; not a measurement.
{"formula": "ZrGeTeSe3", "space_group": "Cmc2_1", "property": "one free layer's structure and bands, and the energy to peel it off the crystal", "method": {"name": "r²SCAN+rVV10, with HSE06 for the gap that is marked so", "program": "dft", "known_error": "In our tests its exfoliation energies lay within the wide scatter of measurements for three crystals and 35% under the one measurement for a fourth, the gaps of 11 monolayers were on average a fifth narrower than tunnelling spectra give on a substrate (which itself narrows them), and the ionisation energies of three dichalcogenides were within 0.15 eV of the usual values on a substrate, so that with the narrow gaps their affinities came out 0.4 to 0.6 eV too large, while wide-gap BN's ionisation energy was 1.5 eV too small. Those tests were all without HSE06."}, "notes": ["X lies along the layer's a, and Y along its b.", "The layer's other figures leave out spin–orbit coupling.", "The shortest contact between the crystal's layers is Te–Se.", "The layer was relaxed with about 14 Å of vacuum between its images, keeping its symmetry, and wasn't tested for distortions or unstable vibrations. Its cell is converged to about 0.3% by its stress, with any steps made between relaxations in fixed cells.", "The space group and the ground state are the bulk crystal's, as are the sizes of the errors in the later notes, though their warnings about the method hold for the layer too.", "The remaining notes are on the crystal's structure and ground state.", "Without spin–orbit coupling, a narrow gap in r²SCAN+rVV10 of a compound of Sb, Te, Hg or Tl can be too wide as well as too narrow."], "caution": "Some of these results are doubtful; see the notes after them.", "values": {"exfoliation_energy_meV_per_Å2": 20.3, "exfoliation_energy_meV_per_atom": 67, "layer_band_gap_eV": 1.17, "layer_gap_is_direct": false, "layer_least_direct_gap_eV": 1.28, "layer_valence_top_at": "a point 0.1 of the way from Γ to X", "layer_conduction_bottom_at": "Y", "layer_band_gap_hse06_eV": 1.55, "layer_band_gap_with_spin_orbit_eV": 1.12, "layer_ionisation_energy_eV": 5.34, "layer_electron_affinity_eV": 4.17, "layer_magnetic_order": "none", "layer_thickness_between_outermost_nuclei_Å": 6.94, "layer_strain_when_freed_percent": {"least": -0.9, "greatest": -0.2}, "layer_spacing_in_the_crystal_Å": 7.76, "shortest_contact_between_layers_Å": 3.51}, "structure": {"free_layer": {"layer_group_in_its_standard_setting": "pm2_1n", "cell": {"a": 3.8, "b": 10.381, "gamma": 90.0}, "columns": ["element", "x", "y", "height_Å"], "atoms": [["Zr", 0.5, 0.5114, -1.504], ["Zr", 0.0, 0.0114, 1.504], ["Ge", 0.0, 0.2112, -0.441], ["Ge", 0.5, 0.7112, 0.441], ["Te", 0.0, 0.711, -2.443], ["Te", 0.5, 0.211, 2.443], ["Se", 0.0, 0.4871, -3.471], ["Se", 0.5, 0.2405, -2.029], ["Se", 0.5, 0.9365, -0.329], ["Se", 0.0, 0.4365, 0.329], ["Se", 0.0, 0.7405, 2.029], ["Se", 0.5, 0.9871, 3.471]], "relaxed_in": "r²SCAN+rVV10"}, "bulk_crystal": {"cell": {"a": 3.809, "b": 15.525, "c": 10.478}, "sites": [["Zr", "4a", 0, 0.1543, 0], ["Ge", "4a", 0, 0.2779, 0.2011], ["Te", "4a", 0, 0.4029, 0.6996], ["Se", "4a", 0, 0.1207, 0.7329], ["Se", "4a", 0, 0.2275, 0.4256], ["Se", "4a", 0, 0.4737, 0.4807]], "relaxed_in": "r²SCAN+rVV10", "starting_structure": "a calculated one from the Open Quantum Materials Database"}}, "ground_state": {"method": "r²SCAN+rVV10", "program": "dft", "energy_above_hull_meV_per_atom": 15, "magnetic_order": "none"}, "notes_on_the_results": {"notes": ["Where the edges lie is less sure than the gap, since other valleys may come close.", "In HSE06, by the DFT code, at the same positions and without spin–orbit coupling, the layer's gap is 1.55 eV, indirect by 0.11 eV. The crystal's gap in HSE06 is 0.89 eV.", "In the DFT code's r²SCAN+rVV10, the layer's gap is 1.12 eV with spin–orbit coupling and 1.17 eV without."]}, "run_times": {"this_property": ["r²SCAN+rVV10 single point, 7 runs (12 atoms): from 20 s (10 k-points, cell with vacuum) to 53 s (120 k-points) on 4 vCPUs (AMD EPYC), summing to 4.2 min.", "r²SCAN+rVV10 single point, 2 runs (12 atoms, 120 k-points): 15 to 16 s each on 16 vCPUs (AMD EPYC).", "r²SCAN+rVV10 relaxation in a fixed cell, 4 runs (12 atoms, 24 k-points, cell with vacuum): from 18 s to 26 s (both of those: 6 steps) on 16 vCPUs (AMD EPYC), summing to 88 s.", "r²SCAN+rVV10 single point with band energies, 8 runs (12 atoms, cell with vacuum): from 21 s (12 k-points, bands at 19 k-points) to 31 s (12 k-points, bands at 46 k-points) on 16 vCPUs (AMD EPYC), summing to 3.6 min.", "HSE06 single point with band energies (12 atoms, 10 k-points, bands at 2 k-points, cell with vacuum): 44 s on 32 vCPUs (AMD EPYC).", "HSE06 single point with band energies (12 atoms, 81 k-points, bands at 2 k-points): 84 s on 16 vCPUs (AMD EPYC).", "r²SCAN+rVV10+SOC single point with band energies (12 atoms, 10 k-points, bands at 16 k-points, cell with vacuum): 59 s on 16 vCPUs (AMD EPYC).", "Together these used 2.8 vCPU-hours."]}}